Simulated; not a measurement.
{"formula": "Mn5SiB2", "space_group": "I4/mcm", "property": "magnetic moments under pressure", "method": {"name": "r²SCAN, from cells of slightly less and more volume with the shape and atoms relaxed, at 0 K", "program": "dft", "known_error": "In our tests of r²SCAN on three strongly magnetic metals, the net moment's fall with pressure was within 12% of the measured one in two of them, but three times too small in YFe₂, and in 29 crystals whose d ln m/d ln V was 1 or more, another meta-GGA found no magnetic order in half, and typically differed by a factor of two in the rest."}, "notes": ["r²SCAN can give V, Cr or Mn moments that are too large, or that the real metal lacks, and may then make it far too soft. In one test, on ten metals in which a third or more of the atoms were of those elements and had at least 1 μB, three bulk moduli were 24 to 43% below the measured ones, and the rest within 18%.", "The remaining notes are on the crystal's structure and ground state.", "r²SCAN can give a metal moments that are too large, or that the real one lacks, and can choose the wrong order."], "structure": {"cell": {"a": 5.584, "c": 10.397}, "sites": [["Mn", "4c", 0, 0, 0], ["Mn", "16l", 0.1698, 0.6698, 0.1364], ["Si", "4a", 0, 0, 0.25], ["B", "8h", 0.3816, 0.8816, 0]], "relaxed_in": "r²SCAN", "starting_structure": "a calculated one from the Materials Project"}, "values": {"log_moment_slope_with_log_volume": 1.67, "hydrostatic_bulk_modulus_GPa": 164}, "ground_state": {"method": "r²SCAN", "program": "dft", "energy_above_hull_meV_per_atom": 28, "magnetic_order": "ferromagnetic"}, "notes_on_the_results": {"notes": ["With 2% less and more volume (steps of 0.02 in ln V), and the shape and atoms relaxed, in the same magnetic order, the pressure changes by +3.56 and −3.02 GPa, which is a bulk modulus of 164 GPa. Each 1% of volume changes a by 0.27% and c by 0.46%.", "The integral of the spin density's size, which is 1.49 μB per atom, changes by −3.02% when squeezed and by +3.65% when stretched, so d ln m/d ln V is 1.67. The net moment changes by −0.122 and +0.132 μB per formula unit."]}, "run_times": {"this_property": ["r²SCAN relaxation in a fixed cell, 5 runs (16 atoms, 600 k-points, spin-polarised): from 75 s (1 step) to 2.9 min (4 steps) on 16 vCPUs (AMD EPYC), summing to 9.8 min."]}}